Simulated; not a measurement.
{"series": "O atoms through sheets with one chalcogen vacancy in the upper face", "what_changes": "the sheet", "about": "These values are gathered from the members' own records, and the series may have further members that aren't given here. A pair of members is compared in the methods that have both. The methods disagree on it if two put it in opposite orders, each by more than any stated margin, and it's otherwise too close to tell if one is within that margin. Signs are counted likewise. A percentage is null where the mean size is within the margin. Agreement between methods doesn't show that they're right.", "quantities": [{"quantity": "the barrier for one neutral atom to pass through, from where it lands on the upper face (0 where it falls into the opening; a low one can hide a deep trap, as it leaves out the energy to get away), in eV", "methods_and_checks": ["Plane-wave PAW DFT in VASP 6.6.1, on a neutral, free-standing sheet. r²SCAN+rVV10 (in TaS₂ and NbS₂, rev-vdW-DF2) relaxed the minima and paths, which the learned potential PET-MAD-S 1.6 proposed, and the other functionals are single points at its structures. Energies are static, with no zero-point terms. This kind missed its only measured barrier: r²SCAN+rVV10 gives 4.2 eV for H through flat graphene, four times the 1.0 eV that one lab infers for it (Sun et al., arXiv:1912.09220), perhaps of another process. H's binding to graphene is within 3% of a value inferred from its lifetime on graphite, and Si's bond in graphene's vacancy within 4% of its imaged length. Six of seven observed sites or moments are right. The exception is H on h-BN, which is seen on B in a thin film, and here rests unbonded. Nothing is checked for the chalcogenides, or for a barrier at a defect. The search can miss a lower path or minimum. Two random cases that were searched again, harder and from another seed, gave the same within 1 meV, which is too few to say how often. The cell's size is still untested for atoms. The other functionals are at the main one's lattice constant, so part of their spread is strain. In graphene and h-BN, RPBE gains about 0.8 eV for each Å by which the sheet's bonds lengthen in all, which can be most of a low barrier, and rev-vdW-DF2 a third of that. "], "members": [{"member": "monolayer 1H-MoS₂", "note": "In r²SCAN+rVV10 the cell's moment is 0 μB at the upper landing and 2 at the top, so the barrier assumes that the spin changes freely on the way. At the top of the path the guest has pulled one of the sheet's atoms from its place.", "r²SCAN+rVV10": 6.38, "HSE06+D3(BJ)": 6.39, "rev-vdW-DF2": 6.18, "RPBE+D3(0)": 6.14}, {"member": "monolayer 1H-WSe₂", "note": "The highest hop stays outside the sheet, on one face, so the crossing itself is easier than the barrier. 1 of the proposed minima didn't relax in DFT, and could be lower.", "r²SCAN+rVV10": 6.52, "HSE06+D3(BJ)": 6.63, "rev-vdW-DF2": 6.2, "RPBE+D3(0)": 5.96}], "agreement": {"margin": 0.1, "all methods": {"on_each_member's_sign": {"agree": 2, "disagree": 0}, "on_each_pair's_order": {"agree": 0, "disagree": 1}}, "HSE06+D3(BJ) against r²SCAN+rVV10": {"on_each_member's_sign": {"agree": 2, "disagree": 0}, "on_each_pair's_order": {"agree": 1, "disagree": 0}, "mean_difference": 0.06, "mean_absolute_difference_as_percent_of_the_mean_size": 0.9, "mean_absolute_difference_in_changes_between_members_as_percent_of_their_mean_size": 71.4}, "rev-vdW-DF2 against r²SCAN+rVV10": {"on_each_member's_sign": {"agree": 2, "disagree": 0}, "on_each_pair's_order": {"agree": 0, "disagree": 0, "too_close_to_tell": 1}, "mean_difference": -0.26, "mean_absolute_difference_as_percent_of_the_mean_size": 4.0, "mean_absolute_difference_in_changes_between_members_as_percent_of_their_mean_size": 85.7}, "RPBE+D3(0) against r²SCAN+rVV10": {"on_each_member's_sign": {"agree": 2, "disagree": 0}, "on_each_pair's_order": {"agree": 0, "disagree": 1}, "mean_difference": -0.4, "mean_absolute_difference_as_percent_of_the_mean_size": 6.2, "mean_absolute_difference_in_changes_between_members_as_percent_of_their_mean_size": 228.6}}}, {"quantity": "the atom's binding energy in the deepest minimum that was found at the opening with the sheet's atoms in their places, from the free atom (positive where it binds), in eV", "methods_and_checks": ["Plane-wave PAW DFT in VASP 6.6.1, on a neutral, free-standing sheet. r²SCAN+rVV10 (in TaS₂ and NbS₂, rev-vdW-DF2) relaxed the minima and paths, which the learned potential PET-MAD-S 1.6 proposed, and the other functionals are single points at its structures. Energies are static, with no zero-point terms. This kind missed its only measured barrier: r²SCAN+rVV10 gives 4.2 eV for H through flat graphene, four times the 1.0 eV that one lab infers for it (Sun et al., arXiv:1912.09220), perhaps of another process. H's binding to graphene is within 3% of a value inferred from its lifetime on graphite, and Si's bond in graphene's vacancy within 4% of its imaged length. Six of seven observed sites or moments are right. The exception is H on h-BN, which is seen on B in a thin film, and here rests unbonded. Nothing is checked for the chalcogenides, or for a barrier at a defect. The search can miss a lower path or minimum. Two random cases that were searched again, harder and from another seed, gave the same within 1 meV, which is too few to say how often. The cell's size is still untested for atoms. The other functionals are at the main one's lattice constant, so part of their spread is strain. In graphene and h-BN, RPBE gains about 0.8 eV for each Å by which the sheet's bonds lengthen in all, which can be most of a low barrier, and rev-vdW-DF2 a third of that. "], "members": [{"member": "monolayer 1H-MoS₂", "note": "At the top of the path the guest has pulled one of the sheet's atoms from its place.", "r²SCAN+rVV10": 7.11, "HSE06+D3(BJ)": 6.82, "rev-vdW-DF2": 7.29, "RPBE+D3(0)": 6.7}, {"member": "monolayer 1H-WSe₂", "note": "1 of the proposed minima didn't relax in DFT, and could be lower.", "r²SCAN+rVV10": 7.4, "HSE06+D3(BJ)": 7.14, "rev-vdW-DF2": 7.58, "RPBE+D3(0)": 7.0}], "agreement": {"margin": 0.1, "all methods": {"on_each_member's_sign": {"agree": 2, "disagree": 0}, "on_each_pair's_order": {"agree": 1, "disagree": 0}}, "HSE06+D3(BJ) against r²SCAN+rVV10": {"on_each_member's_sign": {"agree": 2, "disagree": 0}, "on_each_pair's_order": {"agree": 1, "disagree": 0}, "mean_difference": -0.275, "mean_absolute_difference_as_percent_of_the_mean_size": 3.8, "mean_absolute_difference_in_changes_between_members_as_percent_of_their_mean_size": 10.3}, "rev-vdW-DF2 against r²SCAN+rVV10": {"on_each_member's_sign": {"agree": 2, "disagree": 0}, "on_each_pair's_order": {"agree": 1, "disagree": 0}, "mean_difference": 0.18, "mean_absolute_difference_as_percent_of_the_mean_size": 2.5, "mean_absolute_difference_in_changes_between_members_as_percent_of_their_mean_size": 0.0}, "RPBE+D3(0) against r²SCAN+rVV10": {"on_each_member's_sign": {"agree": 2, "disagree": 0}, "on_each_pair's_order": {"agree": 1, "disagree": 0}, "mean_difference": -0.405, "mean_absolute_difference_as_percent_of_the_mean_size": 5.6, "mean_absolute_difference_in_changes_between_members_as_percent_of_their_mean_size": 3.4}}}]}